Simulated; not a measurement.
{"molecule": "Ru(PhEt)", "what": "The cross section and rate for the ionisation of (ethylbenzene)ruthenium by electrons, with its polarisability, in the gas", "formula": "C8H10Ru", "ligands": {"PhEt": "ethylbenzene"}, "about": "Each species is calculated as one molecule in vacuum, in its lowest form found. Molecules are chosen to fill series, and some have never been made.", "series": ["The ions of RuL (L neutral), in the gas"], "method": {"structure": "The lowest form found of the neutral, a triplet, from starts that the learned potential OrbMol-v2 proposed. It was relaxed in ωB97X-D3(BJ), in PySCF.", "cross_section": "The binary-encounter-Bethe (BEB) model of Kim and Rudd (Phys. Rev. A 50, 3954), a formula with no fitted constant, on the binding and kinetic energies of Hartree–Fock orbitals from PySCF 2.15.1. Those are in def2-TZVP. The level with the largest share (83%) of the orbital that ωB97X-D3(BJ)'s ion lacks is moved to ωB97M-V's vertical ionisation energy, as is any that lies above that, and the others keep Hartree–Fock's energies, which are often too deep. The rates depend strongly on those levels, so they're rougher than the peak. It's the total over all the ions that a collision gives, but leaves out excitation followed by autoionisation. Orbitals of like energies are listed together. Atoms beyond Ne have that basis uncontracted, and SBKJC core potentials, after Huo and Kim (Chem. Phys. Lett. 319, 576). Ionisation from those cores is left out.", "on_G₀W₀'s_levels": "The same sum, on ωB97X-D3(BJ)'s orbitals in that basis, with their binding energies from PySCF's G₀W₀ (density-fitted, by analytic continuation), and with no level moved. Each estimates a band of the photoelectron spectrum, without spin–orbit coupling, though beyond about 20 eV a real band often breaks up into satellites. Levels that DFT puts deeper than 40 eV only keep DFT's energies, and are marked so. A level's make-up is Löwdin's, in the free atoms' orbitals. Each spin has levels of its own, which only roughly stand for the ion's multiplets.", "dipole_and_polarisability": "ωB97M-V without its VV10 term, in PySCF, with all electrons in x2c-TZVPPall and diffuse functions. The polarisability is the electronic part alone, from the dipole in small static fields."}, "checks_against_measurements": ["On 1 measured peak cross section of a transition metal's compound, BEB on Hartree–Fock's levels is off by 0.30 Å² (2.0%), but that is too few to judge. BEB on G₀W₀'s levels is off by 9.7%.", "The rates, and the cross sections away from the peak, aren't checked.", "On 23 measured first photoelectron bands of transition metals' compounds (mostly closed shells), G₀W₀ is off by a mean of 0.25 eV (2.6%) and at most 0.7 eV, which passes the limit of 5% that was set beforehand. Their deeper levels aren't checked.", "On 16 measured polarisabilities (of hydrides, halides, three metallocenes and OsO4), ωB97M-V is off by a mean of 0.31 Å³ (3.6%), which passes the limit of 6% that was set beforehand, as do its trends. It had no case like this one, so this counts as unchecked."], "vertical_ionisation_energy_eV": {"ωB97M-V": 5.99, "PBE0-D3(BJ)": 6.11, "r²SCAN-D4": 6.16, "B2GP-PLYP-D3(BJ)": 6.23}, "Hartree–Fock_orbitals_[binding_eV,kinetic_eV,electrons]": [[6.5, 47.0, 1], [6.9, 51.3, 1], [7.2, 44.8, 2, "moved to the ionisation energy"], [8.4, 63.7, 1], [9.5, 61.8, 2], [9.7, 65.9, 1], [10.2, 31.7, 1], [10.6, 30.2, 1], [11.6, 50.0, 2], [12.8, 37.7, 2], [12.9, 32.4, 2], [13.1, 28.1, 1], [13.4, 28.9, 1], [13.5, 33.4, 2], [14.1, 30.3, 2], [14.9, 31.7, 2], [15.5, 31.6, 2], [16.1, 31.2, 3], [16.4, 30.5, 1], [17.2, 32.3, 4], [18.8, 27.3, 2], [21.3, 36.6, 2], [22.4, 37.6, 2], [23.4, 36.7, 2], [26.6, 39.4, 2], [27.5, 41.3, 2], [28.8, 37.7, 2], [31.1, 38.7, 2], [55.2, 59.5, 3], [60.1, 59.4, 3], [82.9, 37.0, 1], [86.8, 36.8, 1], [305.6, 435.9, 16]], "BEB_cross_section_Å²": {"8 eV": 1.04, "10 eV": 2.33, "12 eV": 3.9, "15 eV": 6.64, "20 eV": 11.8, "30 eV": 19.1, "50 eV": 24.9, "70 eV": 26.0, "100 eV": 25.2, "200 eV": 19.9, "500 eV": 11.7, "1000 eV": 7.07}, "its_peak": {"eV": 71, "Å²": 26.0}, "BEB_rate_coefficient_for_Maxwellian_electrons_m³_per_s": {"kT = 2 eV": {"value": 2.8e-15, "with_the_methods'_highest_and_lowest_ionisation_energies": [2.6e-15, 2.8e-15]}, "kT = 3 eV": {"value": 1.3e-14, "with_the_methods'_highest_and_lowest_ionisation_energies": [1.2e-14, 1.3e-14]}, "kT = 5 eV": {"value": 5.3e-14, "with_the_methods'_highest_and_lowest_ionisation_energies": [5.1e-14, 5.3e-14]}, "kT = 10 eV": {"value": 2.1e-13, "with_the_methods'_highest_and_lowest_ionisation_energies": [2.1e-13, 2.1e-13]}}, "on_G₀W₀'s_levels": {"G₀W₀_levels_[binding_eV,kinetic_eV,electrons,make-up]": [[6.2, 54.6, 2, "58% Ru 4d, 38% C 2p"], [6.6, 53.8, 2, "76% Ru 4d, 24% C 2p"], [6.6, 62.6, 1, "93% Ru 4d"], [7.4, 61.0, 2, "88% Ru 4d"], [7.5, 57.3, 1, "81% Ru 4d"], [9.8, 34.5, 1, "85% C 2p"], [10.0, 32.8, 1, "86% C 2p"], [10.2, 42.0, 1, "64% C 2p, 29% Ru 4d"], [10.4, 40.2, 1, "67% C 2p, 29% Ru 4d"], [11.8, 38.5, 2, "74% C 2p, 22% H 1s"], [12.0, 33.6, 2, "59% C 2p, 38% H 1s"], [12.5, 31.5, 3, "75% C 2p"], [12.6, 33.8, 1, "62% C 2p, 36% H 1s"], [13.1, 31.0, 2, "68% C 2p, 26% H 1s"], [13.6, 31.3, 2, "82% C 2p"], [14.3, 32.5, 2, "75% C 2p, 21% H 1s"], [14.7, 31.8, 3, "70% C 2p, 22% H 1s"], [14.9, 30.4, 1, "69% C 2p, 21% H 1s"], [15.6, 32.7, 4, "63% C 2p, 24% H 1s"], [17.0, 28.0, 2, "59% C 2p, 26% H 1s"], [18.9, 37.0, 2, "48% C 2p, 27% C 2s"], [19.6, 38.2, 2, "50% C 2p, 31% C 2s"], [20.6, 37.6, 2, "39% C 2s, 34% C 2p"], [23.2, 41.3, 4, "57% C 2s, 25% C 2p"], [24.7, 38.4, 2, "61% C 2s, 21% C 2p"], [26.3, 39.3, 2, "69% C 2s"], [50.2, 59.9, 3, "99% Ru 4p", "DFT's"], [51.9, 59.9, 3, "99% Ru 4p", "DFT's"], [73.7, 37.3, 1, "97% Ru 4s", "DFT's"], [75.2, 37.3, 1, "97% Ru 4s", "DFT's"], [279.7, 435.5, 16, "99% C 1s", "DFT's"]], "BEB_cross_section_Å²": {"8 eV": 1.17, "10 eV": 2.92, "12 eV": 4.87, "15 eV": 8.47, "20 eV": 14.6, "30 eV": 22.9, "50 eV": 29.1, "70 eV": 30.1, "100 eV": 28.9, "200 eV": 22.6, "500 eV": 13.2, "1000 eV": 7.95}, "its_peak": {"eV": 68, "Å²": 30.1}, "BEB_rate_coefficient_for_Maxwellian_electrons_m³_per_s": {"kT = 2 eV": 3.4e-15, "kT = 3 eV": 1.5e-14, "kT = 5 eV": 6.6e-14, "kT = 10 eV": 2.6e-13}, "agreement": "Its first level, at 6.13 eV, is 1% above ωB97M-V's vertical ionisation energy without its spin–orbit shift. Its peak is 16% above that on Hartree–Fock's levels, and its rate at kT = 3 eV is 23% above theirs."}, "in_ωB97M-V": {"dipole_moment_D": 0.56, "mean_polarisability_Å³": 18.8}, "atoms_in_ωB97X-D3(BJ)_Å": "Ru 0.000 0.000 0.000; C 1.121 2.047 -4.096; C 0.450 2.038 -2.718; C 0.659 0.730 -1.991; C -0.251 -0.360 -2.176; C -0.022 -1.618 -1.541; C 1.129 -1.804 -0.720; C 2.044 -0.728 -0.531; C 1.812 0.528 -1.168; H 0.960 3.007 -4.613; H 0.719 1.244 -4.733; H 2.207 1.886 -4.005; H 0.848 2.860 -2.101; H -0.631 2.222 -2.826; H -1.130 -0.224 -2.811; H -0.727 -2.438 -1.687; H 1.305 -2.766 -0.233; H 2.926 -0.865 0.098; H 2.521 1.349 -1.026", "run_times": ["ωB97X-D3(BJ) relaxations of a neutral species, with its vibrations, and its single points in four functionals and with spin–orbit coupling, and its ions at that structure, its Hartree–Fock orbitals and its dipole in small fields, in PySCF (19 atoms): 2,633 s on 8 vCPUs (AMD EPYC).", "ωB97X-D3(BJ) single points of a neutral and its cation, with the neutral's Hartree–Fock orbitals and G0W0 levels, in PySCF (19 atoms): 254 s on 8 vCPUs (Intel Xeon)."]}